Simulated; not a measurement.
{"formula": "Ba3Sn8Bi", "space_group": "P3m1", "property": "relaxed structure and formation energy", "method": {"name": "r²SCAN", "program": "dft", "known_error": "On alloys and other crystals with few anions or none in our tests, it missed measured formation enthalpies by 0.05 eV per atom and volumes by 1.5% on average. Its competing phases and elements may have used any of our builds. Put on one zero, their energies agreed within 0.13 meV per atom in nine of ten, but about one magnetic run in fifty ended in another state."}, "notes": ["The values with spin–orbit coupling rest on a further run, with no atom moved. All the others leave it out.", "The hull is built from a list of measured and predicted phases of these elements, in the same method. Most of those were relaxed by a learned potential and then loosely by DFT, which in a few left the potential's cell as it was.", "Without spin–orbit coupling, which lowers free atoms of Tl, Pb, Bi and Po, the cohesive energy is too high.", "The states at the Fermi level are averaged over about 0.1 eV.", "A label such as Ba1 counts that element's sites, in the structure's order.", "The formation energy is relative to bcc Ba, grey Sn and rhombohedral Bi.", "Our list of phases has no other structure of this formula, so none was compared.", "r²SCAN puts grey tin, the reference for Sn, about 0.1 eV per atom too far below white tin, the metal (against the real difference in Mehl et al., arXiv:2010.07168). So a metal's formation energy can be about 0.1 eV too high for each Sn atom, as our fit to measured intermetallics also finds, with a wide scatter. That changes its energy above the hull only where elemental Sn is a competing phase."], "structure": {"cell": {"a": 6.517, "c": 10.728}, "sites": [["Ba", "1a", 0, 0, 0], ["Ba", "1a", 0, 0, 0.3752], ["Ba", "1b", "1/3", "2/3", 0.5274], ["Sn", "1c", "2/3", "1/3", 0.4634], ["Sn", "1c", "2/3", "1/3", 0.8958], ["Sn", "3d", 0.4929, 0.5071, 0.2059], ["Sn", "3d", 0.8468, 0.1532, 0.6874], ["Bi", "1b", "1/3", "2/3", 0.9648]], "relaxed_in": "r²SCAN", "before_relaxation": {"source": "a calculated one from the Alexandria database", "space_group": "P3m1", "cell": {"a": 6.528, "c": 10.633}, "sites": [["Ba", "1a", 0, 0, 0], ["Ba", "1a", 0, 0, 0.3795], ["Ba", "1b", "1/3", "2/3", 0.5308], ["Sn", "1c", "2/3", "1/3", 0.4591], ["Sn", "1c", "2/3", "1/3", 0.9181], ["Sn", "3d", 0.4963, 0.5037, 0.1999], ["Sn", "3d", 0.8409, 0.1591, 0.6934], ["Bi", "1b", "1/3", "2/3", 0.9478]]}}, "values": {"formation_energy_eV_per_atom": -0.394, "energy_above_hull_meV_per_atom": 141, "cohesive_energy_eV_per_atom": 3.27, "band_gap_eV": 0.0, "states_at_fermi_level_per_eV_per_atom": 0.7, "unenhanced_sommerfeld_coefficient_mJ_per_K2_per_mol_of_atoms": 1.64, "density_g_per_cm3": 6.61, "volume_Å3_per_atom": 32.89, "magnetic_order": "none", "formation_energy_with_spin_orbit_eV_per_atom": -0.401, "band_gap_with_spin_orbit_eV": 0.0, "states_at_fermi_level_with_spin_orbit_per_eV_per_atom": 0.56, "dimensions_of_bonding": 3, "is_polar": true, "nearest_neighbours_Å": {"Sn–Sn": 3.0, "Sn–Bi": 3.15, "Ba–Sn": 3.69}, "neighbours": {"Ba1": "12 Sn (3 at 3.77, 3 at 3.93 and 6 at 3.94 Å), 3 Bi at 3.78 Å and 1 Ba at 4.03 Å", "Ba2": "12 Sn (6 at 3.73, 3 at 3.77 and 3 at 3.88 Å) and 4 Ba (1 at 4.03 and 3 at 4.10 Å)", "Ba3": "12 Sn (6 at 3.69, 3 at 3.82 and 3 at 3.89 Å) and 3 Ba at 4.10 Å", "Sn1": "6 Sn (3 at 3.15 and 3 at 3.39 Å) and 6 Ba (3 at 3.82 and 3 at 3.88 Å)", "Sn2": "3 Sn at 3.02 Å, 3 Bi at 3.83 Å and 3 Ba at 3.93 Å [3 more Sn at 3.86 Å]", "Sn3": "5 Sn (2 at 3.12, 1 at 3.39 and 2 at 3.40 Å), 1 Bi at 3.15 Å and 5 Ba (2 at 3.73, 1 at 3.89 and 2 at 3.94 Å) [1 more Sn at 3.86 Å]", "Sn4": "6 Sn at 3.00 to 3.52 Å and 4 Ba (2 at 3.69 and 2 at 3.77 Å)", "Bi": "3 Sn at 3.15 Å and 3 Ba at 3.78 Å"}, "lowest_mixture_of_other_formulas": [{"formula": "BaSn2", "space_group": "P-3m1", "share_of_atoms": 0.583, "formation_energy_eV_per_atom": -0.696, "structure_is_from": "the Materials Project"}, {"formula": "Sn", "share_of_atoms": 0.278}, {"formula": "Ba2Bi3", "space_group": "Immm", "share_of_atoms": 0.139, "formation_energy_eV_per_atom": -0.936, "structure_is_from": "the Materials Project"}], "energy_above_that_mixture_meV_per_atom": 141}, "notes_on_the_results": {"notes": ["DFT reaches this structure both by itself and after a learned potential has taken the relaxation's first steps. No distortion of lower symmetry was looked for, except any that an order of spins or orbitals brings, so the crystal may be unstable against one.", "No moments survive from a start with parallel spins."]}, "run_times": {"relaxation_and_ground_state": ["The learned potential PET-MAD, first guess at the structure, which DFT may not use (12 atoms): 17 s on 4 vCPUs (AMD EPYC).", "r²SCAN single point, 5 runs (12 atoms): from 26 s (108 k-points, light settings) to 76 s (288 k-points) on 4 vCPUs, summing to 3.5 min.", "r²SCAN relaxation, 2 runs (12 atoms): 23 s (144 k-points, 12 steps) and 61 s (288 k-points, 9 steps) on 16 vCPUs.", "r²SCAN relaxation (12 atoms, 48 k-points, 6 steps): 55 s on 4 vCPUs (Intel Xeon).", "r²SCAN single point with band energies (12 atoms, 144 k-points, bands at 82 k-points): 51 s on 16 vCPUs (Intel Xeon).", "r²SCAN single point with density of states (12 atoms, 75 k-points, 600-point k-mesh for the density of states): 9 s on 16 vCPUs (AMD EPYC).", "r²SCAN+SOC single point with density of states (12 atoms, 75 k-points, 600-point k-mesh for the density of states): 92 s on 16 vCPUs (Intel Xeon).", "Together these used 82 vCPU-minutes."]}}